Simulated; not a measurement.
{"formula": "AgInS2", "space_group": "P3m1", "property": "plasma frequency and Fermi velocity", "method": {"name": "r²SCAN+rVV10", "program": "The DFT code and BoltzTraP2 26.3.1", "known_error": "In our tests on 28 metals, its plasma frequencies missed the measured ones by 13% in the median and were mostly too high, most of all in the magnets Fe and FeSn, at 1.7 and 2.6 times the measured."}, "notes": ["BoltzTraP2 interpolated the bands from 4772 irreducible k-points. The sums over the Fermi surface are at 300 K, without spin–orbit coupling. The plasma frequency is Drude's, unscreened. All electrons are taken to have one mean free path λ, which isn't calculated. Correlations that make electrons heavier are left out.", "The remaining notes are on the crystal's structure and ground state.", "r²SCAN+rVV10 puts Cu's and Ag's filled d levels too high, so such a compound's gap is typically 0.6 to 1.1 eV too narrow, and can close."], "caution": "Some of these results are doubtful; see the notes after them.", "structure": {"cell": {"a": 4.083, "c": 6.771}, "sites": [["Ag", "1a", 0, 0, 0], ["In", "1b", "1/3", "2/3", 0.4651], ["S", "1a", 0, 0, 0.6197], ["S", "1b", "1/3", "2/3", 0.1148]], "relaxed_in": "r²SCAN+rVV10", "starting_structure": "a calculated one from the Materials Project"}, "values": {"plasma_frequency_eV": 0.74, "rms_fermi_velocity_1e5_m_per_s": 1.8, "resistivity_times_mean_free_path_1e-16_ohm_m2": 199, "lowest_plasma_frequency_eV": 0.58, "highest_plasma_frequency_eV": 0.8, "resistivity_times_mean_free_path_along_best_axis_1e-16_ohm_m2": 164, "resistivity_times_mean_free_path_along_worst_axis_1e-16_ohm_m2": 345}, "ground_state": {"method": "r²SCAN+rVV10", "program": "dft", "energy_above_hull_meV_per_atom": 112, "magnetic_order": "none"}, "notes_on_the_results": {"notes": ["The plasma frequency is 0.80 eV in the ab plane and 0.58 along c, with a root mean square of 0.74. On their own k-mesh, these sums have 0.16 states per eV and atom at the Fermi level.", "The resistivity times λ is 164 × 10⁻¹⁶ Ω m² in the ab plane and 345 along c, with a harmonic mean of 199.", "In this method it has few carriers, whose number rests on a slight overlap of the bands, so these figures are only rough.", "The remaining notes are on the crystal's structure and ground state.", "The crystal lies 112 meV per atom above another structure of this formula, a measured one (COD 1509402) in space group I-42d."]}, "run_times": {"this_property": ["r²SCAN+rVV10 single point with band energies, 6 runs (4 atoms, 576 k-points): from 14 s (bands at 101 k-points) to 22 s (bands at 320 k-points) on 4 vCPUs (AMD EPYC), summing to 1.7 min.", "r²SCAN+rVV10 single point with band energies, 4 runs (4 atoms, 576 k-points): from 12 s (bands at 664 k-points) to 18 s (bands at 2,386 k-points) on 16 vCPUs (AMD EPYC), summing to 63 s.", "BoltzTraP2, band interpolation and Boltzmann transport, 4 runs (4 atoms, 3 bands): from 2 s (101 irreducible k-points) to 20 s (1,785 irreducible k-points) on 4 vCPUs (AMD EPYC), summing to 29 s.", "BoltzTraP2, band interpolation and Boltzmann transport (4 atoms, 3 bands, 4,772 irreducible k-points): 77 s on 32 vCPUs (AMD EPYC).", "Together these used 67 vCPU-minutes."]}}